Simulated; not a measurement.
{"material": "amorphous Si₉₃B₇ oxynitride with 79% N", "family": "silicate glasses and oxynitrides", "design": {"base": "Si", "second": "B", "second_percent": 7, "third": null, "third_percent": 0, "fourth": null, "fourth_percent": 0, "nitrogen": 79}, "nominal_atomic_percent": {"B": 2.91, "N": 46.2, "O": 12.28, "Si": 38.61}, "method": "One cell of this glass, which learned potentials quenched from the melt and DFT then relaxed. One cell's values scatter about the glass's. Springs kept the hot anions from pairing. So fast a quench leaves more disorder than a real glass has, and the composition may really crystallise or unmix. VASP then calculated the cells in r²SCAN+rVV10 at one k-point, without spin. A cell counts as relaxed if no force is over 0.15 eV/Å. A learned potential proposes how the ions follow a strain or a field, and directions in which it slides are pinned. That can leave one cell's modulus a fifth too high. The moduli are Voigt's averages, an upper bound. Neighbours are counted within 1.32 times the cation's usual distance to its three nearest anions, and their means are over the cations. The mean bond length averages each kind of bond's median. The formation energy is from the elements' crystals and molecules, whose runs had their own cutoff and k-meshes, with no correction. The electrons' responses are plain r²SCAN's. The spectrum is of independent electrons on a finer mesh, with the empty bands raised by HSE06's shift. Tauc's line is fitted where α is 30,000 to 200,000 per cm, and no gap is given where it ends well below the cells' lowest transitions. The index is at 633 nm, from ε∞ in a finite field, with that spectrum's dispersion.", "check_against_measurements": {"summary": "Against measurements on dense films and bulk glasses of oxides and oxynitrides, this method's mean error, and its root-mean-square error in a change, were: density 1% low and 5% (45 cases); Young's modulus 18% low and 21% (29 cases); index 1% high and 3% (34 cases); dielectric constant κ 3% low and 37% (76 cases); Tauc gap 13% low and 23% (31 cases, and 1 with no value). Over amorphous materials of all sorts, they were 1% high and 2% for 50 bond lengths, and 1% high and 13% for 53 coordination numbers. No formation energy or thermal conductivity was compared.", "properties": {"density": {"bar": "met", "least_change_taken_as_resolved": "12%"}, "Young's modulus": {"bar": "missed, with an error in a change of 21% (23% among films), against a bar of 11% and 64% for predicting no change", "least_change_taken_as_resolved": "26%"}, "refractive index": {"bar": "missed, with an error in a change of 4.1% among films, against a bar of 3.5% and 19% for predicting no change", "least_change_taken_as_resolved": "7%"}, "dielectric constant κ": {"bar": "missed, with an error in a change of 37% (45% among films), against a bar of 15% and 90% for predicting no change", "least_change_taken_as_resolved": "57%"}, "Tauc gap": {"bar": "missed, with an error in a change of 23%, against a bar of 9% and 39% for predicting no change", "least_change_taken_as_resolved": "26%"}, "mean bond length": {"bar": "missed, with an error in a change of 2.7% among films, against a bar of 2% and 22% for predicting no change", "least_change_taken_as_resolved": "4%"}, "mean coordination number": {"bar": "missed, with an error in a change of 13% (15% among films), against a bar of 10% and 69% for predicting no change", "least_change_taken_as_resolved": "17%"}}}, "atoms_in_the_cell": {"B": 3, "N": 45, "O": 13, "Si": 38}, "density_g_per_cm3": 2.824, "youngs_modulus_gpa": 201.493, "mean_coordination": 3.927, "mean_bond_length_angstrom": 1.704, "formation_energy_ev_per_atom": -1.389, "static_dielectric_constant": 7.027, "refractive_index": 1.902, "tauc_gap_ev": 4.816, "bulk_modulus_gpa": 128.716, "shear_modulus_gpa": 81.306, "electronic_dielectric_constant": 3.526, "hse06_gap_between_levels_at_gamma_ev": 4.279, "failures": [], "structure_from_the_learned_potential": {"cubic_cell_side_angstrom": 10.459, "positions_angstrom": {"B": [[9.384, 3.998, 7.87], [9.008, 5.011, 5.45], [1.366, 1.543, 6.778]], "N": [[0.103, 8.913, 5.912], [4.135, 5.837, 3.303], [3.625, 3.403, 1.899], [8.862, 6.089, 2.062], [8.278, 4.526, 4.307], [9.439, 3.242, 9.026], [1.101, 4.541, 4.913], [3.209, 8.51, 2.451], [2.357, 1.24, 7.822], [0.284, 5.166, 0.069], [8.836, 7.637, 9.267], [4.657, 0.545, 6.059], [6.428, 4.006, 2.727], [3.112, 0.578, 2.333], [2.699, 9.842, 4.693], [0.083, 0.948, 6.806], [1.58, 2.802, 10.344], [0.25, 7.877, 0.764], [8.426, 0.081, 5.015], [5.078, 3.239, 6.857], [5.522, 10.218, 3.474], [3.929, 8.02, 9.553], [4.198, 2.815, 4.176], [3.939, 2.864, 9.506], [0.399, 9.678, 3.007], [7.769, 7.906, 6.609], [1.745, 4.117, 8.073], [1.73, 2.513, 5.862], [8.174, 8.682, 1.425], [2.028, 7.208, 4.752], [2.847, 8.994, 7.109], [8.852, 8.31, 3.991], [6.72, 6.767, 3.17], [6.78, 9.117, 9.335], [7.873, 1.47, 2.639], [1.384, 6.883, 8.768], [1.195, 6.198, 2.687], [5.14, 8.171, 5.112], [6.724, 1.984, 4.852], [9.777, 6.262, 5.267], [0.867, 9.236, 8.836], [5.851, 5.857, 5.651], [9.035, 4.479, 6.751], [4.985, 5.225, 8.381], [9.506, 2.404, 4.73]], "O": [[3.302, 5.122, 6.151], [5.536, 7.579, 7.763], [6.673, 3.179, 9.103], [2.932, 5.203, 10.387], [8.029, 1.745, 7.343], [5.156, 9.864, 0.751], [6.313, 6.809, 10.323], [1.437, 2.344, 3.244], [9.842, 0.25, 0.873], [7.923, 1.339, 10.208], [9.557, 2.856, 1.198], [4.516, 0.065, 8.706], [8.921, 9.889, 7.897]], "Si": [[5.125, 6.747, 9.126], [4.518, 9.768, 4.86], [1.97, 8.626, 5.65], [6.143, 7.425, 6.31], [7.855, 2.896, 3.895], [0.019, 9.881, 7.507], [5.357, 6.684, 4.171], [7.988, 2.273, 8.889], [1.631, 5.329, 9.373], [2.138, 9.804, 3.065], [9.12, 7.734, 5.572], [5.098, 9.382, 9.665], [9.933, 9.231, 1.492], [3.057, 2.187, 2.98], [5.202, 3.508, 8.58], [7.949, 8.654, 8.161], [5.142, 2.17, 5.512], [2.374, 2.61, 8.813], [8.727, 1.435, 1.171], [8.998, 1.411, 6.031], [0.078, 7.834, 9.512], [7.54, 7.971, 10.409], [7.059, 0.584, 3.878], [4.405, 9.875, 2.154], [2.765, 6.929, 3.114], [10.44, 3.476, 10.449], [0.663, 2.923, 4.564], [8.113, 7.564, 2.697], [0.025, 6.236, 1.428], [2.001, 4.164, 6.329], [3.098, 3.613, 0.36], [9.765, 9.683, 4.351], [0.777, 6.081, 4.39], [3.599, 0.152, 7.375], [2.429, 8.258, 8.623], [4.825, 4.941, 6.654], [7.552, 5.25, 2.937], [4.739, 4.102, 3.022]]}}, "structure_relaxed_by_dft": {"cubic_cell_side_angstrom": 10.445, "positions_angstrom": {"B": [[9.366, 4.03, 7.879], [9.002, 5.003, 5.453], [1.355, 1.538, 6.759]], "N": [[0.11, 8.906, 5.906], [4.142, 5.829, 3.282], [3.637, 3.407, 1.891], [8.853, 6.087, 2.049], [8.291, 4.519, 4.293], [9.423, 3.239, 9.017], [1.107, 4.53, 4.903], [3.209, 8.503, 2.446], [2.344, 1.234, 7.807], [0.283, 5.162, 0.064], [8.826, 7.619, 9.261], [4.648, 0.544, 6.053], [6.439, 3.994, 2.751], [3.117, 0.582, 2.329], [2.689, 9.83, 4.684], [0.07, 0.957, 6.809], [1.573, 2.801, 10.342], [0.259, 7.873, 0.764], [8.415, 0.079, 5.007], [5.053, 3.233, 6.851], [5.514, 10.204, 3.474], [3.919, 8.014, 9.542], [4.197, 2.81, 4.165], [3.929, 2.849, 9.498], [0.396, 9.67, 3.003], [7.751, 7.893, 6.604], [1.732, 4.097, 8.053], [1.732, 2.494, 5.838], [8.175, 8.684, 1.426], [2.031, 7.205, 4.739], [2.848, 8.987, 7.099], [8.851, 8.291, 3.992], [6.717, 6.761, 3.163], [6.762, 9.088, 9.319], [7.849, 1.459, 2.627], [1.388, 6.873, 8.748], [1.2, 6.183, 2.679], [5.125, 8.155, 5.109], [6.706, 1.978, 4.845], [9.781, 6.25, 5.281], [0.872, 9.227, 8.827], [5.847, 5.841, 5.64], [8.984, 4.494, 6.761], [4.982, 5.212, 8.382], [9.497, 2.402, 4.716]], "O": [[3.296, 5.128, 6.156], [5.505, 7.554, 7.749], [6.666, 3.176, 9.091], [2.928, 5.2, 10.371], [8.002, 1.73, 7.325], [5.166, 9.836, 0.758], [6.296, 6.801, 10.335], [1.435, 2.365, 3.209], [9.84, 0.259, 0.856], [7.916, 1.32, 10.179], [9.527, 2.86, 1.2], [4.508, 0.074, 8.703], [8.905, 9.867, 7.895]], "Si": [[5.11, 6.735, 9.129], [4.505, 9.752, 4.857], [1.965, 8.619, 5.643], [6.127, 7.408, 6.303], [7.809, 2.906, 3.87], [0.015, 9.879, 7.507], [5.352, 6.672, 4.163], [7.979, 2.266, 8.868], [1.626, 5.317, 9.348], [2.133, 9.799, 3.056], [9.11, 7.716, 5.577], [5.094, 9.371, 9.653], [9.931, 9.23, 1.484], [3.057, 2.195, 2.969], [5.191, 3.495, 8.572], [7.936, 8.63, 8.155], [5.131, 2.163, 5.507], [2.362, 2.592, 8.807], [8.706, 1.429, 1.165], [8.979, 1.414, 6.013], [0.079, 7.82, 9.501], [7.532, 7.957, 10.405], [7.051, 0.574, 3.878], [4.403, 9.862, 2.154], [2.765, 6.92, 3.101], [10.416, 3.475, 10.439], [0.661, 2.914, 4.544], [8.108, 7.563, 2.693], [0.033, 6.231, 1.421], [2.008, 4.142, 6.31], [3.093, 3.607, 0.36], [9.751, 9.672, 4.349], [0.785, 6.071, 4.385], [3.595, 0.153, 7.369], [2.421, 8.257, 8.614], [4.822, 4.938, 6.653], [7.56, 5.253, 2.932], [4.742, 4.096, 3.018]]}}, "run_times": ["melt and quench on the learned potential PET-MAD-S 1.6 (with VASP's single points, to correct its pressure), 6 runs (99 to 101 atoms): 4,645 to 6,589 s each on 4 vCPUs (AMD EPYC, Intel Xeon).", "r²SCAN+rVV10 relaxation in VASP, 6 runs (99 to 101 atoms): 243 to 451 s each on 16 vCPUs (AMD EPYC, Intel Xeon).", "r²SCAN response to a field in VASP, 4 runs (99 to 101 atoms): 443 to 979 s each on 16 vCPUs (AMD EPYC, Intel Xeon).", "r²SCAN+rVV10 force constants in VASP, 4 runs (99 to 101 atoms): 462 to 983 s each on 16 vCPUs (AMD EPYC, Intel Xeon).", "r²SCAN+rVV10 elastic constants in VASP, 6 runs (99 to 101 atoms): 533 to 922 s each on 16 vCPUs (AMD EPYC, Intel Xeon).", "HSE06 levels in VASP, 4 runs (99 to 101 atoms): 79 to 141 s each on 16 vCPUs (AMD EPYC, Intel Xeon).", "r²SCAN optical spectrum in VASP, 4 runs (99 to 101 atoms): 405 to 580 s each on 16 vCPUs (AMD EPYC, Intel Xeon)."]}